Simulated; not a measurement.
{"formula": "Sc2HfSb3", "space_group": "I4/mmm", "property": "Bader charges", "method": {"name": "r²SCAN+rVV10, with Bader's analysis of the density", "program": "our DFT code", "known_error": "In our tests on over 100 crystals, our DFT code's and VASP's mean charges of an element differed by 0.01 e in the median, and by about 0.3 e at most, in perchlorates, where our DFT code's match a calculation with all the electrons."}, "notes": ["Sites are numbered by element in the order of the structure's list, and are given only where an element's atoms differ by 0.05 e or more.", "A Bader charge is not an oxidation state: in a salt it's usually smaller, and in an alloy it also counts how the atoms share the space.", "Our own script averages the atoms' charges, and gives any maximum of the density on a bond between two like atoms of a non-metal or metalloid to those atoms.", "Electrons between the atoms, as in an electride, count as an atom's unless the density has a maximum there.", "The values leave out spin–orbit coupling."], "values": {"mean_charges_e": {"Sc": 1.56, "Hf": 1.59, "Sb": -1.57}, "charges_of_unlike_sites_e": {"Sb1": -1.52, "Sb2": -1.59}, "mean_basin_volumes_Å3": {"Sc": 12.1, "Hf": 16.2, "Sb": 35.9}}, "structure": {"cell": {"a": 4.118, "c": 17.449}, "sites": [["Sc", "4e", 0, 0, 0.3324], ["Hf", "2a", 0, 0, 0], ["Sb", "2b", 0, 0, 0.5], ["Sb", "4e", 0, 0, 0.1654]], "relaxed_in": "r²SCAN+rVV10", "starting_structure": "a calculated one from the Alexandria database"}, "ground_state": {"method": "r²SCAN+rVV10", "program": "our DFT code", "energy_above_hull_meV_per_atom": 48, "magnetic_order": "none"}, "run_times": {"this_property": ["Our DFT code, r²SCAN+rVV10 single point with Bader charges (6 atoms, 576 k-points): 22 s on 4 vCPUs (AMD EPYC)."]}}